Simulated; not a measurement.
{"formula": "BaWO4", "space_group": "I4_1/a", "property": "the optical frequencies, with the atoms that move in each", "method": {"name": "lattice dynamics at Γ, starting from the crystal as relaxed in AM05", "program": "VASP 6.6.1", "run_in": "AM05", "as_run": ["VASP calculated the vibrations at Γ from displacements in AM05, for the relaxed crystal."], "in_general": "The harmonic frequencies at the zone centre of the primitive cell are calculated in the ground state's own method and magnetic order, for a metal or an insulator. They leave out the longitudinal shift, anharmonicity and the rest of the zone, so they can't show that a crystal is stable. Against 15 or more crystals' measurements, r²SCAN's and HSE06's highest frequency was typically 2 or 3% off, more if soft. Our DFT code gives the force constants, or VASP the forces on displaced atoms, from which our own scripts take them. The scripts impose the crystal's symmetry and the acoustic sum rule, and find the modes."}, "notes": ["VASP calculated the vibrations at Γ from displacements in AM05, for the relaxed crystal."], "structure": {"origin_choice": 2, "cell": {"a": 5.636, "c": 12.684}, "sites": [["Ba", "4a", 0, 0.25, 0.125], ["W", "4b", 0, 0.25, 0.625], ["O", "16f", 0.1247, 0.0183, 0.7036]], "relaxed_in": "AM05", "starting_structure": "a calculated one from the Materials Project"}, "values": {"lowest_optical_vibration_at_Γ_in_cm⁻¹": 60, "highest_vibration_at_Γ_without_the_longitudinal_shift_in_cm⁻¹": 924}, "notes_on_the_results": {"notes": ["Optical vibrations at Γ in cm⁻¹, each with the element that has the largest share of its kinetic energy: 60 (75% W), 75 (×2, 46% W), 93 (×2, 62% Ba), 100 (×2, 50% Ba), 105 (64% Ba), 121 (90% Ba), 125 (×2, 74% O), 151 (100% O), 183 (×2, 91% O), 202 (100% O), 260 (90% O), 290 (×2, 88% O), 315 (98% O), 319 (100% O), 338 (96% O), 340 (×2, 93% O), 365 (99% O), 372 (100% O), 794 (×2, 88% O), 800 (89% O), 804 (×2, 87% O), 826 (87% O), 923 (100% O), 924 (100% O). In a polar crystal these are the transverse frequencies.", "Each element's frequency in cm⁻¹, if one of its atoms moved in every primitive cell, all in step, with the other atoms held, as a root mean square over sites and directions: Ba 95, W 304 and O 511. The root mean square of all the frequencies at Γ, with the three acoustic ones as zero, is 437 cm⁻¹."]}, "run_times": {"this_calculation": ["VASP, AM05 forces in one displaced cell for Γ phonons, 10 runs (12 atoms, 4×4×4 k-mesh): 3.9 to 6.4 min each on 16 vCPUs, summing to 50 min."]}}